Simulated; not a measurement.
{"formula": "Zr6FePd2", "space_group": "P-62m", "property": "electric field gradients and quadrupole couplings", "method": {"name": "r²SCAN", "program": "our DFT code", "known_error": "In our tests on 74 crystals, 83 quadrupole couplings of various elements lay typically 10% from the measured ones, and within 25% four times in five, though small ones can be far off."}, "notes": ["The gradients are for atoms at rest. Vzz is the tensor's principal value of largest size. A coupling is the size of eQVzz/h, for the isotope's tabulated quadrupole moment Q (Stone, IAEA, INDC(NDS)-0833, 2021). A site's number counts its element's sites in the structure's order.", "The gradient at Pd is what is left of large parts that cancel. In our repeats of gradients over 0.3 × 10²¹ V/m² that passed our other checks, our DFT code's and VASP's sizes differed by over a quarter at 3 of 36 sites of Pd and 12 of 55 of Pt.", "The remaining notes are on the crystal's structure and ground state.", "r²SCAN puts the magnetic metals Cr, Fe and Co too low in energy beside many of their compounds, so one that has been made can seem unstable, most of all where that element is among its competing phases."], "caution": "Some of these results are doubtful; see the notes after them.", "structure": {"cell": {"a": 7.83, "c": 3.32}, "sites": [["Zr", "3f", 0.4069, 0, 0], ["Zr", "3g", 0.7584, 0, 0.5], ["Fe", "1a", 0, 0, 0], ["Pd", "2d", "1/3", "2/3", 0.5]], "relaxed_in": "r²SCAN", "starting_structure": "a calculated one from the Alexandria database"}, "values": {"sites": {"Zr1": {"Vzz_1e21_V_per_m2": 1.88, "asymmetry": 0.31, "isotope": "91Zr", "quadrupole_coupling_size_MHz": 7.99, "highest_NQR_line_MHz": 2.35}, "Zr2": {"Vzz_1e21_V_per_m2": 3.55, "asymmetry": 0.13, "isotope": "91Zr", "quadrupole_coupling_size_MHz": 15.1, "highest_NQR_line_MHz": 4.51}, "Fe": {"Vzz_1e21_V_per_m2": 4.76, "asymmetry": 0.0}, "Pd": {"Vzz_1e21_V_per_m2": 6.81, "asymmetry": 0.0, "Vzz_axis": "along c", "isotope": "105Pd", "quadrupole_coupling_size_MHz": 109, "highest_NQR_line_MHz": 32.6}}}, "ground_state": {"method": "r²SCAN", "program": "our DFT code", "energy_above_hull_meV_per_atom": 100, "magnetic_order": "none"}, "notes_on_the_results": {"notes": ["By Löwdin's projections, Pd's d orbitals hold 9.21 electrons, and dxy + dx²−y² − (dxz + dyz)/2 − dz² is −0.09, with z along the axis of Vzz. These counts move charge from anions to cations, so they compare only between sites with like neighbours, and to about 0.03 electron. A positive imbalance makes Vzz more positive, but uneven p orbitals, which aren't counted, often outweigh it.", "At Zr1, Zr2 and Fe, a coarser mesh of k-points may change the gradient by up to a quarter, or by 0.04 × 10²¹ V/m² where it is small."]}, "run_times": {"this_property": ["Our DFT code, r²SCAN single point with electric field gradients (9 atoms, 3,025 k-points): 28 s on 16 vCPUs (AMD EPYC).", "Our DFT code, r²SCAN single point with electric field gradients (9 atoms, 1,216 k-points): 41 s on 4 vCPUs (AMD EPYC).", "Our DFT code, r²SCAN single point (9 atoms, 735 k-points): 41 s on 4 vCPUs (AMD EPYC).", "Together these used 13 vCPU-minutes."]}}